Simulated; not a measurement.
{"material": "amorphous Si₃₆As₂₈Se₃₆", "nominal_atomic_percent": {"As": 28.0, "Se": 36.0, "Si": 36.0}, "how_its_cells_were_made": "A learned potential (a NEP) cooled 6 melts of about 100 atoms (starting temperature 1200 K) at 0.7 K/ps, under 0.3 GPa, and another, PET-MAD, annealed them. VASP, in r²SCAN+rVV10 without spin, then relaxed each glass's atoms and volume at 0 K. The melts were cooled under a load, which was chosen to bring six trial glasses near their measured densities. So fast a quench leaves more disorder than a real glass has, and the composition may really crystallise or unmix.", "cells": 6, "density": {"method": "The volume that VASP's r²SCAN+rVV10 gave after the learned potential's quench.", "known_error": "It was about 4% under the measured density in 32 chalcogenide glasses and films.", "g_per_cm3": 3.59}, "thermal_conductivity": {"method": "Calculated by the harmonic theory of Allen and Feldman, in r²SCAN+rVV10 without spin, by our plane-wave PAW DFT code. That relaxed each cell's atoms again at its volume, to 0.003 eV/Å, and found its force constants by perturbation theory, at 300 eV and Γ. They were interpolated to 4×4×4 wavevectors, with the long-ranged forces of the Born charges. A mode's diffusivity sums its couplings to the others by the heat flux, and we gave that sum's delta function a Gaussian's standard deviation of 0.56 to 0.59 meV, which is four spacings of the lower half of the modes. The modes have Bose–Einstein statistics, and the structure is frozen at every temperature. Anharmonicity, the long free paths of sound waves, any electrons' heat and a film's interfaces are left out.", "known_error": "It usually reads low, and it failed its check on changes. For about 35 chalcogenide glasses and films at room temperature, it gave a median of about 0.75 of the measured value, and 0.6 to 1.15 for eight in ten. Most bulk selenides read about 0.7, as did Ge₂Sb₂Te₅, the best-measured film, while one laboratory's films and two Te-rich glasses mostly read high. It followed the changes among bulk Ge–Ga–Se glasses, but among like tellurides it did worse than assuming none. Other temperatures are unchecked, and many such glasses soften or crystallise below 600 K.", "numerical_tests": "In tests on about ten chalcogenide cells, another k-point moved the value at 300 K by up to 4%, and the recommended 500 eV by about 1% at most. Leaving out the Born charges' forces lowered it by 2 to 6%. VASP's force constants, with our own sum, gave 7% more in one cell. Twice the atoms moved GeSe₂'s by −1 ± 3%.", "at_300_k_w_per_m_k": 0.185, "its_standard_error_over_the_cells": 0.005, "by_cell_at_300_k_w_per_m_k": {"1": 0.186, "2": 0.174, "3": 0.192, "4": 0.177, "5": 0.175, "6": 0.202}, "thermal_diffusivity_at_300_k_mm2_per_s": 0.138, "by_temperature_w_per_m_k": {"100 K": 0.151, "150 K": 0.167, "200 K": 0.176, "250 K": 0.181, "300 K": 0.185, "400 K": 0.188, "500 K": 0.19, "600 K": 0.191}}, "minimum_thermal_conductivity": {"method": "Cahill and Pohl's formula, for comparison, with the speeds of sound from Voigt's averages of VASP's r²SCAN+rVV10 elastic constants. For those a learned potential proposed how the ions follow a strain.", "known_error": "It reads high. For about 35 chalcogenides, the value at 300 K was a median 1.3 times the measured one, and 1.1 to 2.1 for eight in ten. Such cells' Young's moduli average about 14% under the measured ones, so the speeds are probably a little low.", "longitudinal_and_transverse_speeds_km_per_s": [3.0, 1.71], "at_300_k_w_per_m_k": 0.38, "at_high_temperature_w_per_m_k": 0.39}, "thermodynamics": {"method": "Our harmonic sums over the same r²SCAN+rVV10 modes of our DFT code, at constant volume.", "known_error": "They weren't checked against measurements. They leave out anharmonicity, expansion, the glass transition and the configurational entropy.", "heat_capacity_j_per_g_k": {"100 K": 0.225, "150 K": 0.29, "200 K": 0.33, "250 K": 0.356, "300 K": 0.372, "400 K": 0.391, "500 K": 0.401, "600 K": 0.406}, "vibrational_entropy_at_300_k_j_per_k_and_mole_of_atoms": 32.2, "zero_point_energy_mev_per_atom": 40.5}, "vibrations": {"method": "Our sums over the same harmonic r²SCAN+rVV10 modes and Allen–Feldman diffusivities of our DFT code, with the cells pooled. A participation ratio is 1 where all atoms share a mode's energy equally.", "known_error": "They weren't checked against measurements. In four cells of various glasses, VASP's wavenumbers agreed within about 5 cm⁻¹ (root mean square). So small a cell describes the lowest band poorly, and overstates a localised mode's participation ratio.", "columns": ["per cent of the modes", "their mean diffusivity in mm²/s", "per cent of the conductivity at 300 K", "their mean participation ratio at Γ", "per cent of the infrared intensity at Γ, by the Born charges of every cell"], "by_wavenumber_per_cm": {"0 to 50": [8.5, 0.422, 29.1, 0.32, 0.4], "50 to 100": [18.2, 0.234, 34.4, 0.36, 1.6], "100 to 150": [18.3, 0.14, 20.4, 0.39, 2.6], "150 to 200": [9.3, 0.063, 4.5, 0.25, 2.3], "200 to 250": [9.9, 0.023, 1.7, 0.12, 4.5], "250 to 300": [4.2, 0.012, 0.4, 0.08, 7.5], "300 to 350": [4.5, 0.026, 0.8, 0.08, 14.8], "350 to 400": [10.9, 0.071, 4.8, 0.15, 42.1], "400 to 450": [9.8, 0.058, 3.3, 0.14, 17.0], "450 to 500": [5.1, 0.024, 0.7, 0.08, 6.3], "500 to 550": [1.3, 0.003, 0.0, 0.03, 0.7], "550 to 600": [0.1, 0.0, 0.0, 0.02, 0.1]}}, "dielectric_response": {"method": "Perturbation theory in r²SCAN+rVV10 by our DFT code, on one shifted k-point, with the ions' part from the harmonic modes at Γ. One soft mode can dominate that part in a cell, so these are medians over every cell.", "known_error": "These weren't checked against measurements, and defect levels in a quenched cell's gap can inflate them. In 99 chalcogenide cells the electronic constant was a median 6% above that of a method in VASP, and the static one 9%. In cells 2, 3 and 4, the program warned that the k-points may be too few for this response.", "electronic_dielectric_constant": 7.26, "static_dielectric_constant": 9.51, "mean_born_charges_e": {"As": -0.36, "Se": -1.35, "Si": 1.64}}, "run_times": ["r²SCAN+rVV10 relaxation, perturbation theory with a field and Allen–Feldman sums in our DFT code, 6 runs (100 atoms): 715 to 1,006 s each on 16 vCPUs (AMD EPYC)."]}